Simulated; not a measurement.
{"formula": "KCaBiF6", "space_group": "P-6", "property": "effective masses", "method": {"name": "r²SCAN without spin–orbit coupling or phonons, as the bare bands' conductivity masses, averaged over each edge's carriers at 300 K", "program": "The DFT code and BoltzTraP2 26.3.1"}, "notes": ["A carrier's mass is the harmonic mean over directions.", "The distance to the next band is the least at one k-point, among the states within 0.1 eV of the edge.", "A density-of-states mass gives the effective density of states at 300 K, and can lie under the conductivity mass where a band isn't parabolic.", "Spin–orbit coupling on its heavy atoms can change the masses markedly.", "The remaining notes are on the crystal's structure and ground state.", "Without spin–orbit coupling, the gap in r²SCAN of a compound of Pb, Bi or Po can be far wider than the real one, as it is in PbTe and Bi₂Te₃.", "With spin–orbit coupling a gap in r²SCAN is usually too narrow, so it needn't be nearer the real one than the gap without."], "caution": "Some of these results are doubtful; see the notes after them.", "structure": {"cell": {"a": 6.346, "c": 3.562}, "sites": [["K", "1a", 0, 0, 0], ["Ca", "1d", "1/3", "2/3", 0.5], ["Bi", "1e", "2/3", "1/3", 0], ["F", "3j", 0.079, 0.4304, 0], ["F", "3k", 0.3833, 0.2843, 0.5]], "relaxed_in": "r²SCAN", "starting_structure": "a calculated one, made by putting other elements into a structure from the Materials Project or the Crystallography Open Database and relaxing it with the learned potential PET-OMat"}, "values": {"electron_mass_mₑ": 1.7, "electron_masses_by_direction_mₑ": {"in the ab plane": 3.6, "along c": 0.82}, "electron_density_of_states_mass_mₑ": 4.3, "effective_density_of_conduction_states_at_300_K_per_cm3": 2.2e+20, "conduction_bottom_at": "M", "distance_to_the_next_conduction_band_eV": 0.19, "hole_mass_mₑ": 6.1, "hole_masses_by_direction_mₑ": {"in the ab plane": 5.5, "along c": 7.9}, "hole_density_of_states_mass_mₑ": 5.4, "effective_density_of_valence_states_at_300_K_per_cm3": 3.1e+20, "valence_top_at": "A", "distance_to_the_next_valence_band_eV": 0.98}, "ground_state": {"method": "r²SCAN", "program": "dft", "energy_above_hull_meV_per_atom": 17, "magnetic_order": "none"}, "notes_on_the_results": {"notes": ["With spin–orbit coupling the conduction bottom is at K, so the electrons' masses may differ from these."], "on_the_method": {"known_error": "We have no test on bands as narrow as its holes', whose masses depend strongly on the functional, and whose real carriers often hop as small polarons."}}, "run_times": {"this_property": ["r²SCAN single point with band energies (9 atoms, 112 k-points, bands at 63 k-points): 11 s on 4 vCPUs (AMD EPYC).", "r²SCAN single point with band energies, 4 runs (9 atoms, 112 k-points): from 7 s (bands at 294 k-points) to 14 s (bands at 320 k-points) on 16 vCPUs (AMD EPYC), summing to 38 s.", "BoltzTraP2, band interpolation and Boltzmann transport (9 atoms, 3 bands, 568 irreducible k-points): 8 s on 4 vCPUs (Intel Xeon).", "Together these used 11 vCPU-minutes."]}}